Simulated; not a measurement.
{"material": "amorphous La₀.₈Si₀.₂O₁.₆ on monolayer WS₂", "family": "amorphous insulators on monolayer channels", "design": {"channel": "WS2", "host": "La", "guest": "Si", "share": 0.2, "nitrogen": 0}, "what": "one cell of amorphous La₀.₈Si₀.₂O₁.₆", "formula": "La28O56Si7", "method": "Quenched from the melt with the learned potential PET-MAD, which also gave the vibrations, and relaxed with its cell in r²SCAN (our DFT code). The gap with vibrations is from one snapshot, so its difference from the gap at rest is noisy. A gap is at Γ. It passes over one filled level for every 20 anions, and up to as many empty ones that are spread over fewer than ten atoms. The optical permittivity is from r²SCAN in VASP.", "check_against_measurements": {"summary": "This method failed its check, against 20 barriers for holes by photoemission on MoS₂ and WS₂ of one or more layers. A change of insulator was 1.31 eV off (root mean square), where 0.5 was allowed and predicting no change gives 1.28. The values were 1.0 eV off, and the worst, one each of TiO₂ and ZnO, 2.5 eV. Three changes of channel on silica were 0.95 eV off, against 0.57. Six conduction edges by internal photoemission were from 0.4 eV too low to 1.4 eV too high. These figures are from before hydrogen was tethered to the anions in the melt. The channel's gap, which the barrier for electrons subtracts, is unchecked, as are the density, the permittivity and the bonds.", "properties": {}}, "caveats": ["By our own rule, a cell is partly crystallised if its cations' strongest Bragg peak is over half a perfect crystal's. Glassy ones have 0.15 to 0.4 of it, and some lie between.", "The hybrid's gaps of these glasses can miss those of real films by about 2 eV either way. Silica's is 9.9 eV against a measured 8.9 (Afanas'ev and Stesmans, 2000)."], "quench_ps": 13.8, "partly_crystallised": false, "density_g_cm3": 5.472, "optical_permittivity_zz": 3.565, "gap_ev": {"r2scan": 4.245, "hse06": 5.274, "dielectric_dependent_pbe0": 6.284, "dielectric_dependent_pbe0_with_vibrations": 5.977}, "cations": {"La": {"anions_around": 6.643, "median_bond_angstrom": 2.465}, "Si": {"anions_around": 4.0, "median_bond_angstrom": 1.633}}, "largest_force_left_ev_angstrom": 0.016, "structure_from_learned_potential": {"lattice_angstrom": [[11.508, 0.0, 0.0], [0.0, 11.508, 0.0], [0.0, 0.0, 11.508]], "sites_fractional": [["O", 0.4562, 0.1952, 0.9279], ["O", 0.3501, 0.6925, 0.1438], ["O", 0.2986, 0.3688, 0.8193], ["La", 0.6912, 0.8654, 0.259], ["O", 0.9075, 0.5128, 0.8761], ["La", 0.5017, 0.7465, 0.743], ["La", 0.6823, 0.4758, 0.8342], ["La", 0.1148, 0.7751, 0.6656], ["O", 0.8824, 0.5146, 0.4327], ["O", 0.2549, 0.0884, 0.7057], ["O", 0.965, 0.0657, 0.2801], ["O", 0.8429, 0.8318, 0.1321], ["O", 0.456, 0.4241, 0.5753], ["La", 0.9216, 0.3918, 0.0431], ["La", 0.0794, 0.2264, 0.2323], ["O", 0.1872, 0.1594, 0.4018], ["O", 0.3915, 0.4443, 0.0219], ["O", 0.6812, 0.1435, 0.0764], ["O", 0.8251, 0.2892, 0.4804], ["La", 0.8086, 0.2329, 0.6885], ["La", 0.5448, 0.3081, 0.079], ["O", 0.4719, 0.8177, 0.9297], ["O", 0.1177, 0.5517, 0.2992], ["Si", 0.5179, 0.5473, 0.5554], ["O", 0.7645, 0.0666, 0.8794], ["O", 0.0966, 0.8402, 0.1916], ["O", 0.8981, 0.3355, 0.2299], ["La", 0.9827, 0.9674, 0.074], ["O", 0.0474, 0.9838, 0.7079], ["O", 0.6357, 0.3405, 0.2685], ["La", 0.4358, 0.2553, 0.6886], ["O", 0.9347, 0.407, 0.6341], ["O", 0.5373, 0.8615, 0.409], ["O", 0.3509, 0.5038, 0.3251], ["O", 0.0881, 0.1943, 0.8244], ["La", 0.844, 0.9185, 0.747], ["Si", 0.3419, 0.4833, 0.892], ["O", 0.9168, 0.7515, 0.665], ["O", 0.1445, 0.5771, 0.6581], ["O", 0.4168, 0.6476, 0.5516], ["La", 0.292, 0.8779, 0.0891], ["Si", 0.3324, 0.9815, 0.7676], ["O", 0.5995, 0.6858, 0.2169], ["O", 0.4722, 0.1677, 0.5004], ["La", 0.7783, 0.6714, 0.5562], ["La", 0.252, 0.2001, 0.9701], ["Si", 0.7835, 0.1641, 0.9799], ["O", 0.6592, 0.4827, 0.0466], ["O", 0.8022, 0.7432, 0.3742], ["Si", 0.1108, 0.1075, 0.7164], ["La", 0.2107, 0.529, 0.4733], ["La", 0.4375, 0.0585, 0.3039], ["O", 0.1724, 0.0775, 0.1146], ["La", 0.2365, 0.5203, 0.145], ["La", 0.7837, 0.1875, 0.3021], ["La", 0.5232, 0.6489, 0.033], ["O", 0.4776, 0.965, 0.1306], ["O", 0.8929, 0.5769, 0.1397], ["La", 0.467, 0.345, 0.3821], ["O", 0.9081, 0.1631, 0.0458], ["La", 0.8567, 0.6944, 0.973], ["La", 0.7285, 0.5201, 0.2641], ["O", 0.5866, 0.5463, 0.4308], ["Si", 0.1446, 0.2479, 0.5024], ["La", 0.4308, 0.7131, 0.342], ["La", 0.5439, 0.0134, 0.9469], ["La", 0.9811, 0.6936, 0.2844], ["O", 0.4536, 0.5521, 0.8386], ["O", 0.669, 0.8322, 0.6557], ["O", 0.1143, 0.7687, 0.4629], ["La", 0.5968, 0.998, 0.5477], ["O", 0.126, 0.3465, 0.0686], ["La", 0.1278, 0.9466, 0.3645], ["O", 0.6143, 0.579, 0.6549], ["O", 0.3069, 0.9985, 0.9059], ["O", 0.2441, 0.3289, 0.5548], ["O", 0.4679, 0.0129, 0.7366], ["La", 0.0882, 0.4449, 0.7805], ["O", 0.6767, 0.6769, 0.8822], ["O", 0.2239, 0.5576, 0.9169], ["O", 0.4045, 0.2409, 0.2121], ["O", 0.0691, 0.1784, 0.5993], ["O", 0.6309, 0.3068, 0.7176], ["O", 0.0502, 0.3429, 0.4426], ["O", 0.7747, 0.2921, 0.9182], ["Si", 0.9196, 0.393, 0.4932], ["O", 0.9589, 0.8518, 0.9092], ["O", 0.6452, 0.052, 0.3428], ["O", 0.3039, 0.855, 0.7168], ["O", 0.3084, 0.9037, 0.3001], ["O", 0.7756, 0.0602, 0.6118]]}, "structure_after_r2scan": {"lattice_angstrom": [[11.08, 0.294, -0.253], [0.294, 11.591, -0.095], [-0.253, -0.095, 11.785]], "sites_fractional": [["O", 0.4553, 0.1764, 0.9709], ["O", 0.3419, 0.6854, 0.1524], ["O", 0.3042, 0.3631, 0.8237], ["La", 0.6796, 0.8688, 0.2551], ["O", 0.897, 0.5087, 0.8703], ["La", 0.5023, 0.7505, 0.7518], ["La", 0.6805, 0.4779, 0.8276], ["La", 0.1201, 0.7738, 0.6497], ["O", 0.8771, 0.512, 0.4347], ["O", 0.2513, 0.0995, 0.7209], ["O", 0.964, 0.0663, 0.2703], ["O", 0.7814, 0.8656, 0.0859], ["O", 0.4472, 0.4347, 0.5705], ["La", 0.9224, 0.3976, 0.0384], ["La", 0.0812, 0.2299, 0.2292], ["O", 0.1985, 0.1609, 0.3976], ["O", 0.4049, 0.4541, 0.0147], ["O", 0.7091, 0.1439, 0.0855], ["O", 0.7954, 0.2965, 0.4758], ["La", 0.8072, 0.2293, 0.6867], ["La", 0.5612, 0.3141, 0.0755], ["O", 0.4616, 0.8175, 0.9429], ["O", 0.1312, 0.5116, 0.3116], ["Si", 0.5192, 0.5527, 0.5577], ["O", 0.7735, 0.0647, 0.8865], ["O", 0.0877, 0.843, 0.1938], ["O", 0.8902, 0.3338, 0.218], ["La", 0.9582, 0.9603, 0.0737], ["O", 0.0441, 0.9871, 0.7205], ["O", 0.644, 0.3467, 0.2581], ["La", 0.4251, 0.2567, 0.6793], ["O", 0.9258, 0.3947, 0.6299], ["O", 0.5916, 0.8253, 0.4321], ["O", 0.3751, 0.5116, 0.3392], ["O", 0.0579, 0.2158, 0.7929], ["La", 0.843, 0.9154, 0.7496], ["Si", 0.3382, 0.4852, 0.8888], ["O", 0.9156, 0.7699, 0.6325], ["O", 0.1402, 0.5766, 0.6497], ["O", 0.4126, 0.6561, 0.5525], ["La", 0.2944, 0.8753, 0.0888], ["Si", 0.3296, 0.9858, 0.7792], ["O", 0.5983, 0.6833, 0.218], ["O", 0.4634, 0.1756, 0.5011], ["La", 0.7555, 0.6981, 0.529], ["La", 0.248, 0.1949, 0.9685], ["Si", 0.7979, 0.1662, 0.9801], ["O", 0.6749, 0.488, 0.048], ["O", 0.8231, 0.7383, 0.3475], ["Si", 0.1002, 0.1105, 0.7096], ["La", 0.2332, 0.5147, 0.4888], ["La", 0.4071, 0.0891, 0.2796], ["O", 0.2145, 0.0818, 0.138], ["La", 0.2668, 0.4868, 0.1676], ["La", 0.7831, 0.183, 0.3022], ["La", 0.5188, 0.6459, 0.0354], ["O", 0.4852, 0.9592, 0.1422], ["O", 0.9089, 0.583, 0.1376], ["La", 0.501, 0.3478, 0.3889], ["O", 0.9379, 0.1653, 0.0296], ["La", 0.8512, 0.6943, 0.9761], ["La", 0.7445, 0.5231, 0.2588], ["O", 0.5959, 0.5479, 0.4415], ["Si", 0.1367, 0.2364, 0.4995], ["La", 0.4331, 0.7137, 0.3461], ["La", 0.561, 0.9999, 0.9656], ["La", 0.0118, 0.6769, 0.2943], ["O", 0.4445, 0.5554, 0.8325], ["O", 0.6611, 0.8402, 0.6684], ["O", 0.136, 0.7644, 0.4518], ["La", 0.5855, 0.9969, 0.5419], ["O", 0.1337, 0.3404, 0.0729], ["La", 0.1304, 0.9476, 0.3614], ["O", 0.6194, 0.5834, 0.6569], ["O", 0.2898, 0.9948, 0.9108], ["O", 0.223, 0.3197, 0.5725], ["O", 0.4699, 0.0149, 0.7598], ["La", 0.0816, 0.4449, 0.7705], ["O", 0.6669, 0.6774, 0.8825], ["O", 0.2095, 0.552, 0.9089], ["O", 0.3931, 0.2882, 0.2155], ["O", 0.0678, 0.1463, 0.5762], ["O", 0.6228, 0.3077, 0.7192], ["O", 0.0278, 0.3198, 0.4381], ["O", 0.7651, 0.2924, 0.9252], ["Si", 0.903, 0.3876, 0.4926], ["O", 0.9605, 0.8388, 0.9145], ["O", 0.6263, 0.0596, 0.3414], ["O", 0.3031, 0.8654, 0.7151], ["O", 0.3238, 0.9096, 0.3137], ["O", 0.764, 0.0593, 0.6134]]}, "run_times": ["r²SCAN and HSE06 on the channel in our DFT code, 2 runs (3 to 12 atoms): 22 to 28 s each on 16 vCPUs (AMD EPYC, Intel Xeon).", "melt, quench and vibrations of the glass with PET-MAD, 6 runs (91 atoms): 763 to 1,144 s each on 4 vCPUs (Intel Xeon).", "r²SCAN relaxation of the glass in our DFT code, 6 runs (91 atoms): 180 to 575 s each on 16 vCPUs (AMD EPYC, Intel Xeon).", "levels of the glass in our DFT code, once with HSE06 and twice with dielectric-dependent PBE0, 6 runs (91 atoms): 192 to 446 s each on 16 vCPUs (AMD EPYC, Intel Xeon).", "melt and quench of the film with PET-MAD, 16 runs (116 atoms): 871 to 2,004 s each on 4 vCPUs (AMD EPYC, Intel Xeon).", "relaxation of the sheet on the film with PET-MAD and D3, 16 runs (152 atoms): 375 to 626 s each on 4 vCPUs (AMD EPYC).", "r²SCAN+rVV10 relaxation of the stack in our DFT code, 16 runs (152 atoms): 110 to 312 s each on 16 vCPUs (AMD EPYC, Intel Xeon)."]}